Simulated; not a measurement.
{"formula": "KLiPaTe3", "space_group": "Cmcm", "property": "magnetic ground state among collinear orders", "method": {"name": "r²SCAN+rVV10", "program": "dft", "known_error": "On compounds of Ce, Yb and the actinides in our tests, it told rightly whether a magnet has a net moment or is an antiferromagnet in 29 of 41, and gave moments to 30 of 43 that have no magnetic order. Its competing phases and elements may have used any of our builds. Put on one zero, their energies agreed within 0.13 meV per atom in nine of ten, but about one magnetic run in fifty ended in another state."}, "notes": ["The moments are spins alone, and a site's is that within a sphere whose radius is about 0.4 of its atom's shortest bond.", "The values with spin–orbit coupling rest on a further run, with no atom moved and the spins started along c. All the others leave it out.", "Few compounds of Pa have been made, so a missing competing phase is likelier than usual.", "A partly filled 5f shell has several states in r²SCAN, and a calculation can end in one that is up to 0.1 eV per atom above the lowest, with another gap and another ranking of the magnetic orders.", "The moments on protactinium are the spins alone, without the orbital moment, which opposes the spin and is usually as large or larger. The real moments on protactinium, and their order, may be quite different, or they may vanish.", "With moments on an open 5f shell, the gap in r²SCAN+rVV10 was typically one to two thirds of HSE06's in our tests, both without spin–orbit coupling, which may narrow them.", "With spin–orbit coupling a gap in r²SCAN+rVV10 is usually too narrow, so it needn't be nearer the real one than the gap without."], "caution": "Some of these results are doubtful; see the notes after them.", "values": {"magnetic_order": "antiferromagnetic", "kind_of_order_is_decided_in_this_method": true, "net_moment_μB_per_formula_unit": 0.0, "site_moments_μB": {"Pa": [1.07, -1.07]}, "with_spin_orbit": {"sizes_of_spin_moments_μB": {"Pa": 0.98}}, "without_it_on_the_same_k_points": {"sizes_of_spin_moments_μB": {"Pa": 1.07}}, "list_of_orders_from_another_structure_or_filling": [{"order": "the ground state's order (spins opposed in all of the Pa–Pa pairs at 4.43 Å, all at 5.85 Å and half at 7.93 Å)", "energy_meV_per_magnetic_atom": -150}, {"order": "spins opposed in all of the Pa–Pa pairs at 4.43 Å, half at 5.85 Å and half at 7.93 Å", "energy_meV_per_magnetic_atom": -149}, {"order": "spins opposed in all of the Pa–Pa pairs at 4.43 Å, none at 5.85 Å and half at 7.93 Å", "energy_meV_per_magnetic_atom": -148}, {"order": "parallel spins", "energy_meV_per_magnetic_atom": 0}]}, "structure": {"cell": {"a": 4.519, "b": 15.051, "c": 11.725}, "sites": [["K", "4c", 0, 0.2527, 0.25], ["Li", "4c", 0, 0.5343, 0.25], ["Pa", "4a", 0, 0, 0], ["Te", "4c", 0, 0.932, 0.25], ["Te", "8f", 0, 0.366, 0.5551]], "relaxed_in": "r²SCAN+rVV10", "starting_structure": "a calculated one from the Open Quantum Materials Database"}, "ground_state": {"method": "r²SCAN+rVV10", "program": "dft", "energy_above_hull_meV_per_atom": 0}, "notes_on_the_results": {"notes": ["By their coarse meshes of k-points, the list's energies can be several meV off.", "Spins are opposed in all of the Pa–Pa pairs at 4.52 Å and in all at 5.86 Å. The spins form alternating (112) layers, 3.5 Å apart. The pairs that Te bridges at over 140° are Pa–Te–Pa at 5.86 Å (142°), all opposed.", "This is the lowest state found from ten collinear starts. The list's distances and energies, per Pa, are from rougher runs with fewer k-points, on the structure to which parallel spins first relaxed. With the two compared states relaxed and with the full k-points, this state lies 5.5 meV per Pa below parallel spins. The list leaves out further states, from +0.3 up. In the list, the state at 0 is a metal.", "Parallel spins gain 160 meV per Pa by a distortion that changes the crystal's symmetry, to which an opposed order led, and the comparison allows for that. Much of that gain may come from another filling of the f orbitals, and not from the atoms' moves.", "The list is from before parallel spins gained 160 meV per Pa, so its differences hold much of that gain, and aren't couplings of the spins.", "The ground state's band edges weren't searched for again with spin–orbit coupling, so its gap with that may be too wide."]}}